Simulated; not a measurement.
{"formula": "Cd(VO)2(PO4)2", "space_group": "Fdd2", "property": "Bader charges", "method": {"name": "r²SCAN+U (U = 1 eV on V), with Bader's analysis of the density", "program": "our DFT code", "known_error": "In our tests on over 100 crystals, our DFT code's and VASP's mean charges of an element differed by 0.01 e in the median, and by about 0.3 e at most, in perchlorates, where our DFT code's match a calculation with all the electrons."}, "notes": ["Sites are numbered by element in the order of the structure's list, and are given only where an element's atoms differ by 0.05 e or more.", "A Bader charge is not an oxidation state: in a salt it's usually smaller, and in an alloy it also counts how the atoms share the space.", "Our own script averages the atoms' charges, and gives any maximum of the density on a bond between two like atoms of a non-metal or metalloid to those atoms.", "The remaining notes are on the crystal's structure and ground state.", "r²SCAN+U can choose the wrong magnetic order, or give one to a crystal that really has none.", "A U can give moments to a compound with one d electron that really has none, as it does the metal SrVO₃, and VO₂, whose ions really pair."], "caution": "The crystal's structure or ground state is in some doubt; see the notes after the results.", "values": {"mean_charges_e": {"Cd": 1.48, "V": 2.23, "P": 3.88, "O": -1.37}, "charges_of_unlike_sites_e": {"O1": -0.9, "O2": -1.5, "O3": -1.5, "O4": -1.47, "O5": -1.47}, "mean_basin_volumes_Å3": {"Cd": 14.8, "V": 7.2, "P": 2.7, "O": 13.0}}, "structure": {"cell": {"a": 11.474, "b": 15.952, "c": 7.174}, "sites": [["Cd", "8a", 0, 0, 0], ["V", "16b", 0.1114, 0.1186, 0.6067], ["P", "16b", 0.0003, 0.2082, 0.9947], ["O", "16b", -0.0005, 0.0824, 0.492], ["O", "16b", 0.012, 0.1496, 0.8272], ["O", "16b", 0.0139, 0.3472, 0.6673], ["O", "16b", 0.1065, 0.2331, 0.4731], ["O", "16b", 0.1098, 0.2646, 0.015]], "relaxed_in": "r²SCAN+U (U = 1 eV on V)", "starting_structure": "a measured one from the Crystallography Open Database"}, "ground_state": {"method": "r²SCAN+U", "program": "our DFT code", "energy_above_hull_meV_per_atom": 0, "magnetic_order": "ferromagnetic", "kind_of_order_is_decided_in_this_method": false}, "notes_on_the_results": {"notes": ["The remaining notes are on the crystal's structure and ground state.", "The magnetic order is undecided, since the lowest states are too close to rank with confidence.", "The gap depends on the order: in r²SCAN+U and on the same k-points, another state, with opposed spins and no net moment, has a gap that is 0.06 eV wider."]}, "run_times": {"this_property": ["Our DFT code, r²SCAN+U single point with Bader charges (30 atoms, 135 k-points, spin-polarised): 59 s on 16 vCPUs (AMD EPYC)."]}}